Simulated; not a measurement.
{"formula": "NaVS2", "space_group": "R-3m", "property": "electronic permittivity and Born charges", "method": {"name": "HSE06 perturbation theory, with the ions held, on the structure from r²SCAN, in its magnetic order and averaged over that order's domains", "program": "dft", "known_error": "In our tests of HSE06 on 15 magnetic insulators, beside four in which it gave no value or didn't finish, the electronic permittivity was typically 6% from the measured one, and no crystal's mean error was much over 10%, except in two compounds of Eu, whose values were 20 and 51% too high."}, "notes": ["HSE06, or a U, can also open a gap in a crystal that is really a metal, and an insulator's response then doesn't apply to it.", "The indices and the reflectance, at normal incidence, hold well below the gap and above the vibrations, and the polarisability is by Clausius and Mossotti's relation. A single permittivity is a mean over directions, and the single index and the reflectance follow from the mean electronic permittivity. The principal indices are listed lowest first, and the birefringence is their spread.", "Tensors have x along a and y in the plane of a and b, and a Born tensor is that of the atom at its site's listed position, with a row for each direction of the field.", "The structure's stability wasn't tested in HSE06.", "The remaining notes are on the crystal's structure and ground state.", "Without a U, r²SCAN can turn an insulating sulfide or selenide with moments into a metal, as r²SCAN did GaV₄S₈ in our tests, though most such metals had no gap in HSE06 either.", "r²SCAN can give a metal moments that are too large, or that the real one lacks, and can choose the wrong order."], "caution": "Some of these results are doubtful; see the notes after them.", "structure": {"cell": {"a": 3.577, "c": 19.586}, "sites": [["Na", "3a", 0, 0, 0], ["V", "3b", 0, 0, 0.5], ["S", "6c", 0, 0, 0.2355]], "relaxed_in": "r²SCAN", "starting_structure": "a calculated one from the Materials Project"}, "values": {"electronic_permittivity": 6.47, "refractive_index": 2.54, "principal_refractive_indices": [2.1, 2.739, 2.739], "birefringence": 0.639, "reflectance_below_the_gap": 0.19, "electronic_polarisability_Å3_per_formula_unit": 11.2, "electronic_permittivity_tensor": [[7.5, 0, 0], [0, 7.5, 0], [0, 0, 4.41]], "born_charges_e": [{"site": "Na", "mean": 1.29, "tensor": [[1.04, 0, 0], [0, 1.04, 0], [0, 0, 1.77]]}, {"site": "V", "mean": 2.96, "tensor": [[3.98, 0, 0], [0, 3.98, 0], [0, 0, 0.92]]}, {"site": "S", "mean": -2.12, "tensor": [[-2.51, 0, 0], [0, -2.51, 0], [0, 0, -1.35]]}]}, "ground_state": {"method": "r²SCAN", "program": "dft", "energy_above_hull_meV_per_atom": 0, "magnetic_order": "ferromagnetic", "kind_of_order_is_decided_in_this_method": false}, "notes_on_the_results": {"notes": ["The crystal has no gap in r²SCAN, and a separate run found one of 1.37 eV in HSE06.", "Where the gap without exact exchange is narrow or closed, as it is here, HSE06's electronic permittivity can be far off.", "The remaining notes are on the crystal's structure and ground state.", "The magnetic order is undecided, since the lowest states are too close to rank with confidence.", "A distortion to a lower symmetry strains the crystal by up to 1.5%, which is averaged out in the structure that is given."]}, "run_times": {"this_property": ["HSE06 single point (4 atoms, 108 k-points, spin-polarised): 17 s on 16 vCPUs (AMD EPYC).", "HSE06 DFPT permittivity and Born charges with their ground state (4 atoms, 108 k-points, 1,008-point k-mesh for the field's response in a reduced basis, 2,304-point k-mesh for the sum of the electric susceptibility, 4×4×4 k-mesh for the exact exchange in that response, spin-polarised): 15 min on 32 vCPUs (AMD EPYC).", "Together these used 8.0 vCPU-hours."]}}